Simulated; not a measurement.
{"formula": "Dy3Ni6Si2", "space_group": "Im-3m", "property": "phonon-limited electrical resistivity", "method": {"name": "An attempt at harmonic phonons and their coupling to the electrons by linear response in r²SCAN, without spin–orbit coupling, and then at the Boltzmann equation, whose result our own script scales to the converged plasma energy", "program": "our DFT code"}, "notes": ["Our DFT code relaxed the crystal again in r²SCAN, where its volume is the same. Linear response gave its harmonic phonons and their coupling to the electrons, on a mesh that stands for a supercell 15 Å wide. The electrons' smearing of 0.4 eV, with which the phonons were calculated, can hide a weak charge-density wave. For the sums over the Fermi surface, the phonons and their coupling were interpolated onto a much denser mesh.", "The 4f moments of Dy, which would scatter the carriers too, are left out.", "The remaining notes are on the crystal's structure and ground state.", "Dy is calculated as trivalent, with its 4f electrons held in the core, so their moment and levels are left out. Its PAW file is pslibrary's, regenerated with an added f projector that was set by agreement with VASP."], "caution": "Some of these results are doubtful; see the notes after them.", "values": {"resistivity_300K_microohm_cm": null}, "structure": {"cell": {"a": 8.7}, "sites": [["Dy", "12e", 0.2872, 0, 0], ["Ni", "24h", 0, 0.3301, 0.3301], ["Si", "8c", 0.25, 0.25, 0.25]], "relaxed_in": "r²SCAN", "starting_structure": "a calculated one from the Materials Project"}, "ground_state": {"method": "r²SCAN", "program": "our DFT code", "energy_above_hull_meV_per_atom": 0, "magnetic_order_without_4f_moments": "none"}, "notes_on_the_results": {"notes": ["No value is given. It is a semimetal or a poor metal, with a plasma energy of 1.2 eV in r²SCAN, whose few carriers depend too much on the functional and the mesh.", "The run's numbers follow all the same. They may be far off.", "By the Boltzmann equation, phonons give a perfect crystal 82.0 μΩ cm at 300 K.", "Carriers, in r²SCAN: a plasma energy of 1.18 eV, 0.17 states per eV per atom at the Fermi level, and a root mean square speed of 0.22 × 10⁶ m/s. The density of states is averaged over much less than 0.1 eV, and a mean over that range differs from it.", "Scattering: λ = 0.10, and λ_tr = 0.10 with each collision counted by how much it turns the current. Half of λ_tr comes from phonons under 17.9 meV. The lifetime, by Drude's formula, is 42.8 fs.", "In μΩ cm, the resistivity is 1207 λ_tr over the square of the plasma energy in eV, times 0.95 for how fully 300 K excites the phonons, and times 0.97 for the rest: the current favours the states that scatter least, and the bands change within kT of the Fermi level. With only the temperature and the phonons' excitation changed, as in Ziman's formula, it rises by 0.364% per K at 300 K, and falls to 12.4 μΩ cm at 77 K, where that formula errs high. Half of the resistivity at 77 K comes from phonons under 14.5 meV.", "The mean free path, weighted by the current, is 9.91 nm. A square wire 8 nm wide along an edge of the cubic cell would have 157 μΩ cm, if its walls scatter every electron diffusely. Wires in other directions may differ: in our two tests on cubic metals, they gave up to 7% more in NiAl, and about twice as much in ReO₃.", "By Drude's formula, the resistivity is scaled from the plasma energy on the Fermi surface's mesh to the converged one. The mean free path isn't scaled, and its change with the mesh isn't given. With an eighth of the points on the mesh for the Fermi surface, the resistivity comes out 1% lower, and the wire's differs by under 1%. The density of states on the mesh for the Fermi surface is 6% below the converged one, so λ is probably about as much too low. The figure that is given for the states at the Fermi level is the converged one, and not the mesh's. The phonons' own mesh wasn't refined."], "on_the_method": {"known_error": "In our tests it gave 0.35 to 1.6 times the measured resistivities of 37 compounds, and typically 0.85 times, but no crystal in those tests has 4f moments. Those runs had passed the checks that this one failed."}}, "run_times": {"this_property": ["Our DFT code, r²SCAN single point, 2 runs (22 atoms): 11 s (3×3×3 k-mesh) and 38 s (7×7×7 k-mesh) on 4 vCPUs (Intel Xeon).", "Our DFT code, r²SCAN relaxation (22 atoms, 5×5×5 k-mesh, 4 steps): 14 s on 16 vCPUs (Intel Xeon).", "Our DFT code, r²SCAN DFPT electron–phonon coupling with its ground state, Boltzmann resistivity and Eliashberg equations (22 atoms, 4×4×4 k-mesh, 2×2×2 q-mesh, 12×12×12 fine k- and q-mesh): 33 min on 60 vCPUs (Intel Xeon).", "Together these used 34 vCPU-hours."]}}